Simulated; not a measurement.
{"formula": "YMgPd2Ga2", "space_group": "P-3m1", "property": "relaxed structure and formation energy", "method": {"name": "r²SCAN", "program": "dft", "known_error": "On alloys and other crystals with few anions or none in our tests, it missed measured formation enthalpies by 0.05 eV per atom and volumes by 1.5% on average. Its competing phases and elements may have used any of our builds. Put on one zero, their energies agreed within 0.13 meV per atom in nine of ten, but about one magnetic run in fifty ended in another state."}, "notes": ["A learned potential took the relaxation's first steps, and DFT finished it. No distortion of lower symmetry was looked for, except any that an order of spins or orbitals brings, so the crystal may be unstable against one.", "The hull is built from a list of measured and predicted phases of these elements, in the same method. Most of those were relaxed by a learned potential and then loosely by DFT, which in a few left the potential's cell as it was.", "In our tests the cohesive energies of 22 transition metals missed by 0.4 eV per atom on average, and a compound carries its elements' errors in proportion.", "The states at the Fermi level are averaged over about 0.1 eV.", "The formation energy is relative to hcp Y (ferromagnetic in r²SCAN, unlike the real metal; the moments lower that metal by about 40 meV per Y atom), hcp Mg, fcc Pd (ferromagnetic in r²SCAN, unlike the real metal; the moments lower that metal by about 10 meV per Pd atom) and α-Ga.", "Our list of phases has no other structure of this formula, so none was compared."], "values": {"formation_energy_eV_per_atom": -0.771, "energy_above_hull_meV_per_atom": 39, "cohesive_energy_eV_per_atom": 4.06, "band_gap_eV": 0.0, "states_at_fermi_level_per_eV_per_atom": 0.45, "unenhanced_sommerfeld_coefficient_mJ_per_K2_per_mol_of_atoms": 1.07, "density_g_per_cm3": 7.04, "volume_Å3_per_atom": 18.3, "magnetic_order": "none", "dimensions_of_bonding": 3, "is_polar": false, "nearest_neighbours_Å": {"Pd–Ga": 2.52, "Mg–Pd": 2.85, "Y–Ga": 3.15}, "neighbours": {"Y": "6 Ga at 3.15 Å, 6 Pd at 3.22 Å and 2 Mg at 3.33 Å", "Mg": "6 Pd at 2.85 Å, 6 Ga at 2.90 Å and 2 Y at 3.33 Å", "Pd": "4 Ga (3 at 2.52 and 1 at 2.77 Å), 3 Mg at 2.85 Å and 3 Y at 3.22 Å", "Ga": "4 Pd (3 at 2.52 and 1 at 2.77 Å), 3 Mg at 2.90 Å and 3 Y at 3.15 Å"}, "shortest_distances_of_other_pairs_Å": {"Pd–Pd": 3.66, "Ga–Ga": 3.83}, "lowest_mixture_of_other_formulas": [{"formula": "YPdGa2", "space_group": "Cmcm", "share_of_atoms": 0.667, "formation_energy_eV_per_atom": -0.857, "structure_is_from": "the Materials Project"}, {"formula": "MgPd", "space_group": "Pm-3m", "share_of_atoms": 0.333, "formation_energy_eV_per_atom": -0.717, "structure_is_from": "the Materials Project"}], "energy_above_that_mixture_meV_per_atom": 39}, "structure": {"cell": {"a": 4.364, "c": 6.658}, "sites": [["Y", "1a", 0, 0, 0], ["Mg", "1b", 0, 0, 0.5], ["Pd", "2d", "1/3", "2/3", 0.3005], ["Ga", "2d", "1/3", "2/3", 0.7169]], "relaxed_in": "r²SCAN", "before_relaxation": {"source": "a calculated one from the Alexandria database", "space_group": "P-3m1", "cell": {"a": 4.416, "c": 6.611}, "sites": [["Y", "1a", 0, 0, 0], ["Mg", "1b", 0, 0, 0.5], ["Pd", "2d", "1/3", "2/3", 0.2993], ["Ga", "2d", "1/3", "2/3", 0.7215]]}}, "notes_on_the_results": {"notes": ["No lower state came from starting with parallel or opposed spins."]}, "run_times": {"relaxation_and_ground_state": ["The learned potential PET-MAD, first guess at the structure, which DFT may not use (6 atoms): 15 s on 4 vCPUs (AMD EPYC).", "r²SCAN single point, 8 runs: from 7 s (6 atoms, 8×8×8 k-mesh, light settings) to 21 s (12 atoms, 192 k-points, spin-polarised, light settings) on 4 vCPUs (AMD EPYC), summing to 1.7 min.", "r²SCAN single point, 2 runs (12 atoms, spin-polarised, light settings): 13 s (192 k-points) and 15 s (256 k-points) on 16 vCPUs (AMD EPYC).", "r²SCAN relaxation (6 atoms, 450 k-points, 6 steps): 15 s on 4 vCPUs (AMD EPYC).", "r²SCAN single point with band energies (6 atoms, 450 k-points, bands at 254 k-points): 25 s on 4 vCPUs (AMD EPYC).", "Together these used 18 vCPU-minutes."]}}